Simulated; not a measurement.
{"formula": "Bi3SbTe6", "space_group": "R-3m", "property": "point defect", "of": {"defect": "I on Te's site", "site": ["Te", "3a", 0, 0, 0]}, "method": {"name": "DD-RSH-CAM supercell at one k-point, with the atoms relaxed from where r²SCAN+rVV10 left them after a search in PBEsol, and corrected for its size, with r²SCAN+rVV10's changes of energy in a larger supercell of 120 atoms", "program": "VASP 6.6.1, with our DFT code for the band gap and the permittivities, and pydefect 0.10.1 for the correction", "known_error": "Seventeen donors' levels were 0.19 eV from measured ones on average, but the six deeper than 0.1 eV were 0.4 off and the worst 1.7; those tests had no larger supercell and no relaxation in the hybrid."}, "notes": ["A DX centre isn't ruled out, since the search has missed that deep state of charge −1 in other such donors. Only the nearest neighbours are listed, so longer bonds may be left out. An element's sites are numbered in the order in which the structure lists them.", "A shallow level's depth isn't the hybrid's own, since the model takes its mass and permittivity from the study in r²SCAN.", "The remaining notes are on the crystal's structure and ground state.", "The ground state's band edges weren't searched for again with spin–orbit coupling, so its gap with that may be too wide. The ground state's two gaps alone don't show whether spin–orbit coupling has inverted the bands.", "Without spin–orbit coupling, the gap in r²SCAN+rVV10 of a compound of Pb, Bi or Po can be far wider than the real one, as it is in PbTe and Bi₂Te₃.", "With spin–orbit coupling a gap in r²SCAN+rVV10 is usually too narrow, unless the bands are inverted, so it needn't be nearer the real one than the gap without."], "caution": "Some of these results are doubtful; see the notes after them.", "structure": {"cell": {"a": 8.737, "c": 31.327}, "sites": [["Bi", "18h", 0.1659, 0.8341, 0.7316], ["Sb", "6c", 0, 0, 0.3972], ["Te", "3a", 0, 0, 0], ["Te", "6c", 0, 0, 0.2126], ["Te", "9e", 0.5, 0, 0], ["Te", "18h", 0.162, 0.838, 0.5481]], "relaxed_in": "r²SCAN+rVV10", "starting_structure": "an ordered model of a disordered alloy, made by putting other elements into a structure from the Materials Project or the Crystallography Open Database and relaxing it with the learned potential PET-OMat"}, "values": {"host_band_gap_eV": 0.55, "stable_charges": [1, 0], "transition_levels": [{"charges": "+1/0", "above_valence_band_eV": 0.55, "below_conduction_band_eV": 0.0, "kind": "shallow donor"}]}, "ground_state": {"method": "r²SCAN+rVV10", "program": "our DFT code", "energy_above_hull_meV_per_atom": 0, "magnetic_order": "none"}, "notes_on_the_results": {"notes": ["Charges from +3 to −1 were calculated, in a supercell of 60 atoms whose images lie 11.6 Å apart. There, at one mean-value k-point, away from Γ, VASP relaxed 54 defect structures with PBEsol, and then, with r²SCAN+rVV10, the best at each charge that the defect held. A relaxation stops, often at its first step in the second functional, once it is predicted to gain under 4 meV more in the first or 8 meV in the second, and that gain is counted. One that runs out of steps may have up to 50 meV left. The size correction (after Kumagai and Oba) uses a static permittivity of 25 to 124 by axis. Each of three sites of Te had its own search through the charges. The numbers here are for the site Te1, on which the defect costs least in r²SCAN+rVV10, to within 0.05 eV, at a charge of +1. Of the four sites that Te has, only three were calculated.", "VASP then relaxed the perfect cell and two of the defect's structures in DD-RSH-CAM, on the same lattice but without dispersion forces. The perfect cell's atoms moved by up to 0.04 Å, which gained 0.05 eV, and the defect's structures were given the same moves beforehand. The valence-band top is the perfect cell's highest level, moved by r²SCAN's step from its k-point to the true top. The gap of 0.55 eV is DD-RSH-CAM's by our DFT code on r²SCAN's structure, less the 0.02 eV by which relaxing narrowed it at the cell's k-point. These values leave out spin–orbit coupling, which narrows the ground state's gap by 0.41 eV. DD-RSH-CAM's share of exact exchange falls from 100% at short range to 4% at long range, which is the inverse of the crystal's electronic permittivity, and is half way between at 0.4 Å.", "With r²SCAN+rVV10, VASP also relaxed the states that are stable or nearly so in a larger supercell, of 120 atoms whose images lie 16.9 Å apart, and corrected them likewise. That changed their energies by 0.00 eV at +1. DD-RSH-CAM wasn't run in that cell, and its energies at those charges are given the same changes.", "As the Fermi level rises through the gap, the defect's charge goes from +1 to 0. (+1/0) is shallow: no deeper state of its electron was found, and a hydrogen-like model with a calculated band mass of 0.19 free-electron masses binds it by under 0.01 eV. No negative state was found to be stable in the gap.", "Counting from the valence-band top, the study from r²SCAN+rVV10's energies, in HSE06's gap of 0.7 eV, has (+1/0) shallow, under 0.01 eV from the conduction-band bottom by a hydrogen-like model.", "At a charge of +1, it has 6 Bi at 3.38 Å, where Te had 6 Bi at 3.24 Å.", "In DD-RSH-CAM some of the charge is in a band at a charge of 0, so that state is left out.", "The defect's own relaxation in DD-RSH-CAM gained 0.00 eV at +1.", "The levels on the other sites are only for information, and are from r²SCAN+rVV10's energies in the first supercell, counted from HSE06's valence-band top. On Te2 it costs 0.02 eV more in mid-gap, and has (+1/0) shallow, under 0.01 eV from the conduction-band bottom by a hydrogen-like model. On Te3 it costs as much in mid-gap, and has (+1/0) shallow, under 0.01 eV from the conduction-band bottom by a hydrogen-like model.", "These further numbers aren't settled. A state at a charge of 0 isn't counted, since some of the charge is in a band. If it is counted, then by DD-RSH-CAM's own states, at +1 and 0, (+1/0) lies 0.40 eV inside the conduction band. The energy of so spread an electron depends on the cell. At its one k-point, the perfect crystal's lowest empty level lies 0.49 eV above the conduction-band bottom, and the electron gains up to 0.06 eV by exchange with itself."]}, "run_times": {"this_property": ["Our DFT code, r²SCAN DFPT permittivity and Born charges with their ground state (20 atoms, 108 k-points, 108-point k-mesh for the density and further k-points of its own for the field's response): 6.7 min on 16 vCPUs (AMD EPYC).", "Our DFT code, RPA@r²SCAN dielectric matrix at one q-point with its ground state (20 atoms, 1 k-point, 2,880 empty bands, 100 eV screening cutoff): 2.0 min on 16 vCPUs (AMD EPYC).", "Our DFT code, DD-RSH-CAM single point (20 atoms, 25 k-points): 3.3 min on 16 vCPUs (AMD EPYC).", "Our DFT code, DD-RSH-CAM's screened stand-in single point with band energies (20 atoms, 25 k-points, bands at 5 k-points): 5.3 min on 32 vCPUs (AMD EPYC).", "Our DFT code, r²SCAN single point (20 atoms, 16 k-points): 9 s on 4 vCPUs (AMD EPYC).", "Our DFT code, r²SCAN single point (20 atoms, 108 k-points): 12 s on 16 vCPUs (AMD EPYC).", "Our DFT code, r²SCAN single point with band energies, 2 runs (20 atoms, 36 k-points): 12 s (bands at 14 k-points) and 15 s (bands at 39 k-points) on 16 vCPUs (AMD EPYC).", "Our DFT code, r²SCAN single point with band energies (20 atoms, 36 k-points, bands at 4 k-points): 22 s on 4 vCPUs (AMD EPYC).", "Our DFT code, HSE06 single point with band energies (20 atoms, 25 k-points, bands at 5 k-points): 4.0 min on 32 vCPUs (AMD EPYC).", "Our DFT code, r²SCAN DFPT Γ-point phonons, permittivity and Born charges with their ground state (20 atoms, 108 k-points, 108-point k-mesh for the density and further k-points of its own for the field's response): 15 min on 16 vCPUs (Intel Xeon).", "pydefect, finite-size charge corrections, 53 runs: 2 to 4 s each on 4 vCPUs, summing to 2.7 min.", "Its runs, timed or not, include those on the perfect crystal, and the semilocal search for the defect's structures."]}}